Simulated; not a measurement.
{"formula": "HfZrPd2Ag2In2", "space_group": "P-4m2", "property": "electric field gradients and quadrupole couplings", "method": {"name": "r²SCAN", "program": "our DFT code", "known_error": "In our tests on 74 crystals, 83 quadrupole couplings of various elements lay typically 10% from the measured ones, and within 25% four times in five, though small ones can be far off."}, "notes": ["The gradients are for atoms at rest. Vzz is the tensor's principal value of largest size. A coupling is the size of eQVzz/h, for the isotope's tabulated quadrupole moment Q (Stone, IAEA, INDC(NDS)-0833, 2021). A site's number counts its element's sites in the structure's order.", "Spin–orbit coupling is left out, which can move the gradients at and beside Hf and In. In our tests it moved some heavy elements' by next to nothing, and Bi's in Bi₂Se₃ by over half.", "The gradient at Pd is what is left of large parts that cancel. In our repeats of gradients over 0.3 × 10²¹ V/m² that passed our other checks, our DFT code's and VASP's sizes differed by over a quarter at 3 of 36 sites of Pd and 12 of 55 of Pt."], "caution": "Some of these results are doubtful; see the notes after them.", "values": {"sites": {"Hf": {"Vzz_1e21_V_per_m2": 2.57, "asymmetry": 0.0, "isotope": "177Hf", "quadrupole_coupling_size_MHz": 209, "highest_NQR_line_MHz": 44.9}, "Zr": {"Vzz_1e21_V_per_m2": 0.1, "asymmetry": 0.0, "isotope": "91Zr", "quadrupole_coupling_size_MHz": 0.433, "highest_NQR_line_MHz": 0.13}, "Pd": {"Vzz_1e21_V_per_m2": 0.96, "asymmetry": 0.9, "isotope": "105Pd", "quadrupole_coupling_size_MHz": 15.3, "highest_NQR_line_MHz": 4.12}, "Ag": {"Vzz_1e21_V_per_m2": -0.4, "asymmetry": 0.0}, "In1": {"Vzz_1e21_V_per_m2": 0.16, "asymmetry": 0.0, "Vzz_axis": "along c", "isotope": "115In", "quadrupole_coupling_size_MHz": 2.98, "highest_NQR_line_MHz": 0.497}, "In2": {"Vzz_1e21_V_per_m2": 2.11, "asymmetry": 0.0, "Vzz_axis": "along c", "isotope": "115In", "quadrupole_coupling_size_MHz": 39.3, "highest_NQR_line_MHz": 6.56}}}, "structure": {"cell": {"a": 4.671, "c": 6.719}, "sites": [["Hf", "1a", 0, 0, 0], ["Zr", "1c", 0.5, 0.5, 0.5], ["Pd", "2g", 0, 0.5, 0.2442], ["Ag", "2g", 0, 0.5, 0.7532], ["In", "1b", 0.5, 0.5, 0], ["In", "1d", 0, 0, 0.5]], "relaxed_in": "r²SCAN", "starting_structure": "a calculated one from the Open Quantum Materials Database"}, "ground_state": {"method": "r²SCAN", "program": "our DFT code", "energy_above_hull_meV_per_atom": 45, "magnetic_order": "none"}, "notes_on_the_results": {"notes": ["At In1, a coarser mesh of k-points changes the gradient by 17%.", "By Löwdin's projections, In1's p orbital along the axis of Vzz holds 0.91 electrons, and the two across it 0.92 each on average; In2's p orbital along the axis of Vzz holds 0.91 electrons, and the two across it 0.93 each on average. These counts move charge from anions to cations, so they compare only between sites with like neighbours, and to about 0.03 electron. In our tests an imbalance of under 0.2 electron followed the gradient poorly.", "At Hf, Zr, Pd and Ag, a coarser mesh of k-points may change the gradient by up to a quarter, or by 0.04 × 10²¹ V/m² where it is small.", "Where the asymmetry is near 1, Vzz's sign and axis say little."]}, "run_times": {"this_property": ["Our DFT code, r²SCAN single point with electric field gradients (8 atoms, 2,592 k-points): 28 s on 16 vCPUs (AMD EPYC).", "Our DFT code, r²SCAN single point with electric field gradients (8 atoms, 1,280 k-points): 63 s on 4 vCPUs (AMD EPYC).", "Our DFT code, r²SCAN single point (8 atoms, 640 k-points): 49 s on 4 vCPUs (AMD EPYC).", "Together these used 15 vCPU-minutes."]}}